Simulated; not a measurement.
{"material": "amorphous Al₆₅Sc₂₂La₁₃ oxide", "family": "silicate, aluminate and oxynitride glasses", "design": {"Al": 65, "Mg": 0, "Sr": 0, "La": 13, "Y": 0, "Sc": 22, "Ta": 0, "Ti": 0, "nitrogen": 0}, "nominal_atomic_percent": {"Al": 26.0, "Sc": 8.8, "La": 5.2, "O": 60.0}, "method": "A learned potential (a NEP fitted to r²SCAN) cooled 16 melts of about 400 atoms from 3244 K at 7 K/ps in LAMMPS. Anions were kept from pairing in the melts, and any percentage of N in the name is of the anions. The densities and neighbours are the potential's, at 300 K, over the 16 that stayed amorphous. The mean coordination counts the anions around a cation, which lie within 2.4 Å of Al, 3.2 Å of La and 2.75 Å of Sc. The neighbours are counted in the same way. The rest are means over small cells, which the potential quenched faster. r²SCAN in the DFT code relaxed the atoms without spin, in a cell whose volume the potential had set, and HSE06 was run on the result. A gap lies between a cell's highest filled and lowest empty levels at Γ, so tail and defect states count. The formation energy is from the elements' crystals and O₂ and N₂ molecules, with no correction. The quench is many orders of magnitude faster than any real melt's, and the glass has no hydrogen or pores, so a deposited film may be denser or lighter. This composition may crystallise or unmix when it is really melted.", "check_against_measurements": {"summary": "This method's density was compared with 56 measurements on bulk silicate, aluminate and oxynitride glasses, of which 23 were new after the potential's last refit. It was 4% low on average and 11% low at worst, in the only glass with Ta, and a change between two glasses was off by 3.7% (root mean square). Only one glass had Ti, and every one with nitrogen also had Mg, Sr, Sc, Y or La. The number density is the same quantity over the known mean mass, so it has the same errors. No deposited film was compared, and nor was any gap, formation energy or coordination number.", "properties": {"density": {"bar": "met", "least_change_taken_as_resolved": "8%"}, "number density": {"bar": "met", "least_change_taken_as_resolved": "8%"}}}, "density_g_per_cm3": {"mean": 3.688, "standard_error": 0.011}, "atoms_per_nm3": {"mean": 79.905, "standard_error": 0.27}, "mean_coordination": {"mean": 5.058, "standard_error": 0.017}, "formation_energy_ev_per_atom": {"mean": -3.34, "standard_error": 0.003}, "r2scan_gap_ev": {"mean": 4.262, "standard_error": 0.049}, "hse06_gap_ev": {"mean": 5.359, "standard_error": 0.059}, "each_glass_density_g_per_cm3": [3.611, 3.719, 3.715, 3.702, 3.678, 3.695, 3.636, 3.649, 3.73, 3.72, 3.76, 3.653, 3.767, 3.645, 3.679, 3.652], "neighbours": {"Al": {"O": {"number": 4.353, "distance_angstrom": 1.813}}, "La": {"O": {"number": 7.336, "distance_angstrom": 2.582}}, "Sc": {"O": {"number": 5.794, "distance_angstrom": 2.162}}}, "small_cells": {"asked": 6, "relaxed": 6, "with_hse06": 6, "whose_relaxation_ended_early": 0, "with_crystalline_order": 0}, "run_times": ["a learned potential's quench at 7 K/ps in LAMMPS, 4 melts to a run, 4 runs (400 atoms): 2,613 to 4,777 s each on 4 vCPUs (AMD EPYC).", "a learned potential's quench of 6 small cells in LAMMPS (80 atoms): 295 s on 4 vCPUs (AMD EPYC).", "r²SCAN relaxation, 6 runs (80 atoms): 22 to 68 s each on 16 vCPUs (Intel Xeon).", "r²SCAN single point, 6 runs (80 atoms): 10 to 18 s each on 16 vCPUs (Intel Xeon).", "HSE06 single point, 6 runs (80 atoms): 17 to 36 s each on 16 vCPUs (Intel Xeon)."]}